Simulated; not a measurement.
{"formula": "CsCmO3", "space_group": "Pm-3m", "property": "relaxed structure and formation energy", "method": {"name": "r²SCAN", "program": "dft", "known_error": "On compounds of Pa to Cm in our tests, with or without rVV10, it missed over 50 measured formation enthalpies by 0.07 to 0.08 eV per atom and 147 volumes by 2.2% on average."}, "notes": ["DFT took every step of the relaxation. No distortion of lower symmetry was looked for, except any that an order of spins or orbitals brings, so the crystal may be unstable against one.", "The values with spin–orbit coupling rest on a further run, with no atom moved and the spins started along c. All the others leave it out. With Pa to Cm we haven't tested the coupling's effect on the formation energy against measurement, and it can differ much between functionals and between programs.", "The hull is built from a list of measured and predicted phases of these elements, in the same method. Most of those were relaxed by a learned potential and then loosely by DFT, which in a few left the potential's cell as it was.", "In our tests the cohesive energies of Th to Cm missed by up to 1 eV per atom.", "The density takes Cm's mass number as 247.", "The states at the Fermi level are averaged over about 0.1 eV.", "The formation energy is relative to bcc Cs, antiferromagnetic distorted double hcp Cm and O₂ molecules.", "Nearly all the compounds of Cm from which the hull is built are copies of like elements' compounds, so a missing competing phase is likelier than usual.", "A partly filled 5f shell has several states in r²SCAN, and a calculation can end in one that is up to 0.1 eV per atom above the lowest, with another gap and another ranking of the magnetic orders.", "The moments on curium are the spins alone, without the orbital moment, which opposes the spin and is usually as large or larger. The real moments on curium, and their order, may be quite different, or they may vanish.", "Curium has no stable isotope, so this crystal is radioactive.", "r²SCAN can give a metal moments that are too large, or that the real one lacks, and can choose the wrong order."], "caution": "Some of these results are doubtful; see the notes after them.", "structure": {"cell": {"a": 4.388}, "sites": [["Cs", "1a", 0, 0, 0], ["Cm", "1b", 0.5, 0.5, 0.5], ["O", "3c", 0, 0.5, 0.5]], "relaxed_in": "r²SCAN", "before_relaxation": {"source": "a guess, made by putting other elements into a known structure and scaling its cell", "space_group": "Pm-3m", "cell": {"a": 4.38}, "sites": [["Cs", "1a", 0, 0, 0], ["Cm", "1b", 0.5, 0.5, 0.5], ["O", "3c", 0, 0.5, 0.5]]}}, "values": {"formation_energy_eV_per_atom": -2.185, "energy_above_hull_meV_per_atom": 101, "cohesive_energy_eV_per_atom": 4.78, "band_gap_eV": 0.0, "states_at_fermi_level_per_eV_per_atom": 0.76, "unenhanced_sommerfeld_coefficient_mJ_per_K2_per_mol_of_atoms": 1.79, "density_g_per_cm3": 8.41, "volume_Å3_per_atom": 16.9, "magnetic_order": "ferromagnetic", "kind_of_order_is_decided_in_this_method": true, "net_moment_μB_per_formula_unit": 5.0, "formation_energy_with_spin_orbit_eV_per_atom": -2.257, "band_gap_with_spin_orbit_eV": 0.0, "states_at_fermi_level_with_spin_orbit_per_eV_per_atom": 0.7, "dimensions_of_bonding": 3, "is_polar": false, "nearest_neighbours_Å": {"Cm–O": 2.19, "Cs–O": 3.1}, "neighbours": {"Cs": "12 O at 3.10 Å [CsO₁₂ cuboctahedron]", "Cm": "6 O at 2.19 Å [CmO₆ octahedron]", "O": "2 Cm at 2.19 Å (180° apart) and 4 Cs at 3.10 Å"}, "shortest_distances_of_other_pairs_Å": {"Cs–Cm": 3.8}, "lowest_mixture_of_other_formulas": [{"formula": "Cm11O20", "space_group": "P-1", "share_of_atoms": 0.564, "formation_energy_eV_per_atom": -3.207, "structure_is_by_analogy": true}, {"formula": "Cs2O2", "space_group": "Immm", "share_of_atoms": 0.327, "formation_energy_eV_per_atom": -1.144, "structure_is_from": "the Materials Project"}, {"formula": "CsO2", "space_group": "C2/c", "share_of_atoms": 0.109, "formation_energy_eV_per_atom": -0.957, "structure_is_from": "our own calculations"}], "energy_above_that_mixture_meV_per_atom": 101}, "notes_on_the_results": {"notes": ["Through its 6 O, Cm shares corners with 6 Cm (Cm–O–Cm 180°). That count leaves out Cs.", "Another structure of this formula, one built by analogy with a form of CsPuO₃, in space group P4/mbm, lies 5 meV per atom below the crystal. That structure has a formation energy of −2.190 eV per atom and 17.1 Å³ per atom, and is listed with 10 atoms in its primitive cell. On its own mesh of k-points, that structure's gap is zero in r²SCAN (a full calculation may find another magnetic order, and a gap that differs by about 1 eV).", "r²SCAN puts the filled 5f levels of curium too high and the empty ones too low, which can close a gap, and then makes its magnetic order unreliable. Such salts are usually insulators, so the real crystal may well have a gap."]}, "run_times": {"relaxation_and_ground_state": ["r²SCAN single point, 18 runs (spin-polarised): from 7 s (5 atoms, 256 k-points, light settings) to 51 s (10 atoms, 512 k-points) on 4 vCPUs, summing to 6.6 min.", "r²SCAN single point, 2 runs (20 atoms, spin-polarised): 19 s (128 k-points, light settings) and 28 s (256 k-points) on 16 vCPUs (Intel Xeon).", "r²SCAN relaxation (5 atoms, 500 k-points, spin-polarised, 4 steps): 35 s on 4 vCPUs (Intel Xeon).", "r²SCAN relaxation, 2 runs (spin-polarised): 32 s (10 atoms, 216 k-points, 5 steps) and 1.9 min (20 atoms, 144 k-points, 4 steps) on 16 vCPUs (Intel Xeon).", "r²SCAN single point with band energies, 2 runs (5 atoms, 11×11×11 k-mesh, spin-polarised): 33 s (bands at 11 k-points) and 46 s (bands at 118 k-points) on 4 vCPUs (Intel Xeon).", "r²SCAN single point with density of states (5 atoms, 256 k-points, 2,048-point k-mesh for the density of states, spin-polarised): 19 s on 4 vCPUs (Intel Xeon).", "r²SCAN+SOC single point with density of states (5 atoms, 256 k-points, 2,048-point k-mesh for the density of states): 55 s on 16 vCPUs (Intel Xeon).", "Together these used 1.7 vCPU-hours."]}}